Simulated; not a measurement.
{"formula": "Cu(O2)F3", "space_group": "P2/m", "property": "dielectric response", "method": {"name": "PBEsol+U (U = 7 eV on Cu) perturbation theory, at 0 K", "program": "dft", "known_error": "In our tests of PBEsol on magnetic insulators, nearly all with a U, the electronic permittivity was typically 17% above the measured one (17 crystals, whose mean errors ran from 5 to 40%), and the static one typically 15% off, mostly too high, and at worst by about 43% (19, many measured at room temperature), but no tested crystal was made of layers or chains."}, "notes": ["The remaining notes are on the crystal's structure and ground state.", "Without a U, the gap in r²SCAN+rVV10 of a compound with moments on an open d shell can be several times too narrow.", "r²SCAN+rVV10 can choose the wrong magnetic order, or give one to a crystal that really has none."], "structure": {"cell": {"a": 3.765, "b": 2.898, "c": 6.65, "beta": 96.1}, "sites": [["Cu", "1a", 0, 0, 0], ["O", "2m", 0.3454, 0, 0.5116], ["F", "1d", 0.5, 0, 0], ["F", "2n", 0.0374, 0.5, 0.1875]], "relaxed_in": "r²SCAN+rVV10", "starting_structure": "a calculated one from the Alexandria database"}, "values": {"static_permittivity": null, "electronic_permittivity": null, "ionic_permittivity": null, "refractive_index": null, "principal_refractive_indices": null, "birefringence": null, "reflectance_below_the_gap": null, "electronic_polarisability_Å3_per_formula_unit": null, "static_permittivity_tensor": null, "electronic_permittivity_tensor": null, "born_charges_e": null, "infrared_active_frequencies_cm-1": null, "permittivity_that_each_adds": null, "other_optical_frequencies_cm-1": null, "highest_polar_longitudinal_frequency_cm-1": null}, "ground_state": {"method": "r²SCAN+rVV10", "program": "dft", "energy_above_hull_meV_per_atom": 26, "magnetic_order": "antiferromagnetic"}, "notes_on_the_results": {"notes": ["No permittivity is given. In r²SCAN+rVV10 the gap is under 0.3 eV, so the crystal was relaxed again in PBEsol+U, with a U of 7 eV on Cu. These results are for that crystal, and the structure that is given is the one from which it began. The new cell is 0.4% larger. In PBEsol+U the crystal has no gap, so it screens a steady field completely.", "The remaining notes are on the crystal's structure and ground state.", "The crystal's relaxation began in space group P-1 with 6 atoms in the primitive cell, and ended within 0.03 Å of the higher symmetry of space group P2/m."]}, "run_times": {"this_property": ["PBEsol+U single point, 4 runs (12 atoms, spin-polarised): from 10 s (45 k-points, light settings) to 31 s (75 k-points) on 4 vCPUs (Intel Xeon), summing to 68 s.", "PBEsol+U search for the lowest filling of the orbitals, 2 runs (12 atoms, 18 k-points, spin-polarised, light settings): 8 s to 5.3 min each on 4 vCPUs (Intel Xeon).", "PBEsol+U relaxation, 3 runs (12 atoms, spin-polarised): from 15 s (300 k-points, 9 steps) to 34 s (128 k-points, 10 steps) on 16 vCPUs, summing to 71 s.", "PBEsol+U single point with band energies (12 atoms, 700 k-points, bands at 418 k-points, spin-polarised): 12 s on 16 vCPUs (AMD EPYC).", "Together these used 49 vCPU-minutes."]}}